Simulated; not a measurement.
{"formula": "BaTiO3", "space_group": "P4mm", "property": "relaxed structure and ground state", "method": {"name": "r²SCAN+D4", "program": "dft", "in_general": "The crystal is relaxed with density functional theory in a plane-wave PAW code, using r²SCAN+D4, with spin. That is r²SCAN, a meta-GGA functional, with the D4 correction for dispersion forces. DFT starts from a learned potential's guess (PET-MAD or PET-OMat) where that lies near the starting structure, and from the starting structure too where the guess goes far. A few collinear magnetic orders are tried wherever a moment survives, and the relaxation keeps the starting symmetry unless such an order lowers it. All this is at 0 K, for perfectly ordered crystals, without zero-point energy, spin–orbit coupling or a Hubbard U. D4 adds an attraction between pairs of atoms, whose strength goes by their elements, their numbers of neighbours and their estimated charges, and a term for triples. For many elements the pairs' strength can change abruptly with the number of neighbours, which put steps of up to 40 meV per atom in the energies of their measured crystals as we scaled the cells. Such steps turned up with Be, Na, Mg, K, Ca, Cr, Mn, Fe, Co, Ni, Rb, Sr, Tc, Ru, Pd, In, Sn, Cs, Ba, Eu, Re, Os, Tl and Pb, though seldom with some of them. Smaller ones, of up to about 7 meV per atom, also turned up with some of the other elements, most often Mo and W."}, "notes": ["The dispersion term of r²SCAN+D4 can change abruptly with an atom's number of neighbours. As we scaled measured crystals' cells, this put steps of up to 10 meV per atom in the energies of some with Ba. We didn't check this crystal or its elements' references for such a step. One could make its cell and energy wrong."], "structure": {"cell": {"a": 3.967, "c": 4.089}, "sites": [["Ba", "1a", 0, 0, 0], ["Ti", "1b", 0.5, 0.5, 0.4825], ["O", "1b", 0.5, 0.5, 0.036], ["O", "2c", 0.5, 0, 0.5206]], "relaxed_in": "r²SCAN+D4", "starting_structure": "a measured one from the Crystallography Open Database", "before_relaxation": {"space_group": "P4mm", "cell": {"a": 3.99, "c": 4.023}, "sites": [["Ba", "1a", 0, 0, 0], ["Ti", "1b", 0.5, 0.5, 0.478], ["O", "1b", 0.5, 0.5, 0.021], ["O", "2c", 0.5, 0, 0.512]]}}, "values": {"volume_Å3_per_atom": 12.87, "density_g_per_cm3": 6.02, "formation_energy_eV_per_atom": -3.463, "band_gap_eV": 2.24, "least_direct_gap_eV": 2.68, "magnetic_order": "none"}, "measured": ["Measured at 298 K: a = 3.990 Å and c = 4.023 Å (Aimi et al., Journal of the Ceramic Society of Japan, 2020; COD 1559964). The relaxed volume is 0.5% larger. In the measured cell, the relaxed fractional coordinates put every atom within 0.04 Å of its measured place."], "notes_on_the_results": {"notes": ["Relaxed BaTiO₃: space group P4mm, 5 atoms in the primitive cell, 12.87 Å³ per atom, 6.02 g/cm³", "Neighbours: Ba has 12 O (4 at 2.79, 4 at 2.81 and 4 at 2.91 Å) [BaO₁₂ cuboctahedron]. Ti has 6 O (1 at 1.83, 4 at 1.99 and 1 at 2.26 Å) [TiO₆ octahedron, uneven bonds, angles 86 to 94°]. O1 has 2 Ti at 1.83 and 2.26 Å (180° apart) and 4 Ba at 2.81 Å. O2 has 2 Ti at 1.99 Å (171° apart) and 4 Ba (2 at 2.79 and 2 at 2.91 Å). The shortest Ba–Ti distance is 3.43 Å, Ba–Ba 3.97 Å and Ti–Ti 3.97 Å.", "Formation energy: −3.463 eV per atom, from bcc Ba (space group Im-3m), ω-Ti (space group P6/mmm; r²SCAN+D4 puts this form 18 meV per atom lower than hcp Ti) and O₂ molecules.", "Magnetism: no moments survive from a start with parallel spins.", "Band gap (r²SCAN+D4): 2.24 eV, indirect, from A to Γ. The least direct gap is 2.68 eV, at Γ."]}, "run_times": {"this_calculation": ["r²SCAN+D4 single point (5 atoms, 128 k-points, spin-polarised): 6 s on 4 vCPUs (AMD EPYC).", "r²SCAN+D4 relaxation, 3 runs (5 atoms): from 8 s (128 k-points, 7 steps) to 24 s (588 k-points, 4 steps) on 4 vCPUs, summing to 41 s.", "r²SCAN+D4 single point with band energies, 2 runs (5 atoms, 128 k-points): 3 s (bands at 91 k-points) and 3 s (bands at 6 k-points) on 4 vCPUs.", "Together these used 3.5 vCPU-minutes."]}}